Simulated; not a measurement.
{"material": "amorphous As₃₀Ge₂₀Te₅₀", "nominal_atomic_percent": {"As": 30.0, "Ge": 20.0, "Te": 50.0}, "how_its_cells_were_made": "A learned potential (a NEP) cooled 6 melts of about 100 atoms (starting temperature 1200 K) at 0.7 K/ps, under 0.3 GPa, and another, PET-MAD, annealed them. VASP, in r²SCAN+rVV10 without spin, then relaxed each glass's atoms and volume at 0 K. The melts were cooled under a load, which was chosen to bring six trial glasses near their measured densities. So fast a quench leaves more disorder than a real glass has, and the composition may really crystallise or unmix.", "cell": "Number 6 of 6. One cell's values scatter about the glass's.", "atoms_in_the_cell": {"As": 30, "Ge": 20, "Te": 50}, "structure": {"method": "A learned potential's quench, last relaxed in r²SCAN+rVV10 by our DFT code.", "cubic_cell_side_angstrom": 14.573, "positions_angstrom": {"As": [[4.26, 12.48, 5.11], [12.67, 5.85, 8.03], [6.82, 8.16, 10.77], [1.52, 11.4, 1.09], [3.4, 3.58, 3.04], [9.49, 0.09, 4.09], [6.06, 6.56, 12.57], [0.78, 11.16, 9.25], [13.39, 11.93, 10.68], [14.05, 14.26, 11.29], [4.02, 7.55, 13.63], [3.8, 5.77, 0.86], [7.16, 14.29, 3.34], [14.32, 10.8, 12.7], [9.84, 6.07, 5.58], [13.43, 5.99, 12.1], [13.64, 2.74, 2.49], [12.53, 12.8, 5.85], [8.67, 6.89, 7.6], [14.31, 7.48, 9.05], [2.06, 13.18, 9.76], [7.05, 3.05, 11.82], [12.33, 0.84, 1.44], [0.77, 12.8, 13.78], [14.12, 5.05, 14.32], [11.11, 6.26, 13.06], [3.75, 11.01, 7.05], [6.8, 10.25, 12.1], [1.41, 4.88, 3.71], [0.02, 1.62, 4.48]], "Ge": [[1.95, 6.78, 2.18], [8.06, 5.57, 14.26], [11.88, 7.32, 6.2], [8.07, 13.8, 11.53], [12.32, 12.94, 3.2], [10.64, 6.8, 9.17], [7.8, 5.96, 2.3], [1.25, 0.08, 7.92], [8.95, 1.23, 6.31], [11.86, 0.16, 12.32], [2.02, 5.58, 6.05], [5.11, 4.81, 4.3], [3.89, 1.11, 13.48], [2.95, 2.04, 7.39], [0.11, 13.9, 3.63], [0.86, 3.78, 9.82], [6.3, 13.76, 5.59], [11.28, 7.88, 2.16], [14.47, 9.72, 4.47], [7.89, 11.96, 3.58]], "Te": [[9.85, 1.43, 1.91], [12.99, 3.74, 10.76], [11.13, 12.69, 13.73], [5.97, 0.78, 11.0], [5.61, 9.17, 7.0], [0.63, 3.55, 7.15], [4.59, 8.25, 9.38], [6.9, 3.12, 14.45], [9.06, 7.93, 3.86], [11.05, 8.89, 12.89], [1.75, 1.56, 0.6], [13.36, 0.55, 8.88], [10.92, 5.18, 1.66], [9.83, 11.03, 2.29], [9.6, 5.39, 11.11], [12.34, 0.86, 5.73], [11.79, 3.89, 3.96], [13.26, 7.31, 3.98], [9.69, 13.74, 7.83], [2.38, 8.91, 3.63], [0.05, 7.52, 0.53], [11.37, 9.77, 6.87], [3.25, 1.49, 4.57], [1.19, 7.96, 6.89], [0.64, 12.72, 5.99], [2.37, 13.64, 2.33], [8.2, 9.05, 14.02], [8.26, 11.53, 10.25], [12.18, 2.3, 13.79], [8.14, 11.9, 6.33], [1.73, 6.15, 10.27], [3.3, 13.02, 12.78], [8.3, 13.22, 14.06], [10.19, 3.17, 7.58], [1.96, 4.2, 13.7], [4.48, 5.12, 6.81], [5.33, 9.41, 0.3], [7.85, 4.49, 8.31], [4.96, 4.61, 11.17], [13.66, 10.82, 2.0], [4.47, 12.75, 8.85], [11.18, 9.27, 9.86], [9.94, 0.88, 10.69], [5.58, 10.7, 3.65], [7.48, 3.85, 3.89], [5.19, 13.62, 0.23], [1.72, 9.76, 11.29], [2.57, 2.01, 10.46], [6.41, 1.4, 6.91], [5.39, 7.07, 2.95]]}}, "density": {"method": "The volume that VASP's r²SCAN+rVV10 gave after the learned potential's quench.", "known_error": "It was about 4% under the measured density in 32 chalcogenide glasses and films.", "g_per_cm3": 5.41}, "thermal_conductivity": {"method": "Calculated by the harmonic theory of Allen and Feldman, in r²SCAN+rVV10 without spin, by our plane-wave PAW DFT code. That relaxed the cell's atoms again at its volume, to 0.003 eV/Å, and found its force constants by perturbation theory, at 300 eV and Γ. They were interpolated to 4×4×4 wavevectors, with the long-ranged forces of the Born charges. A mode's diffusivity sums its couplings to the others by the heat flux, and we gave that sum's delta function a Gaussian's standard deviation of 0.33 meV, which is four spacings of the lower half of the modes. The modes have Bose–Einstein statistics, and the structure is frozen at every temperature. Anharmonicity, the long free paths of sound waves, any electrons' heat and a film's interfaces are left out.", "known_error": "It usually reads low, and it failed its check on changes. For about 35 chalcogenide glasses and films at room temperature, it gave a median of about 0.75 of the measured value, and 0.6 to 1.15 for eight in ten. Most bulk selenides read about 0.7, as did Ge₂Sb₂Te₅, the best-measured film, while one laboratory's films and two Te-rich glasses mostly read high. It followed the changes among bulk Ge–Ga–Se glasses, but among like tellurides it did worse than assuming none. Other temperatures are unchecked, and many such glasses soften or crystallise below 600 K.", "at_300_k_w_per_m_k": 0.142, "along_x_y_and_z_at_300_k_w_per_m_k": [0.132, 0.134, 0.162], "by_temperature_w_per_m_k": {"100 K": 0.132, "150 K": 0.138, "200 K": 0.141, "250 K": 0.142, "300 K": 0.142, "400 K": 0.143, "500 K": 0.143, "600 K": 0.143}}, "dielectric_response": {"method": "Perturbation theory in r²SCAN+rVV10 by our DFT code, on one shifted k-point, with the ions' part from the harmonic modes at Γ. One soft mode can dominate that part in a cell.", "known_error": "These weren't checked against measurements, and defect levels in a quenched cell's gap can inflate them. In 99 chalcogenide cells the electronic constant was a median 6% above that of a method in VASP, and the static one 9%. In this cell, the program warned that the k-points may be too few for this response.", "electronic_dielectric_constant": 18.0, "static_dielectric_constant": 33.3, "mean_born_charges_e": {"As": 0.39, "Ge": 2.11, "Te": -1.08}}, "run_times": ["r²SCAN+rVV10 relaxation, perturbation theory with a field and Allen–Feldman sums in our DFT code (100 atoms): 1,225 s on 16 vCPUs (AMD EPYC)."]}